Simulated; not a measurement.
{"formula": "MgZr2C", "space_group": "R3m", "property": "Bader charges", "method": {"name": "r²SCAN, with Bader's analysis of the density", "program": "our DFT code", "known_error": "In our tests on over 100 crystals, our DFT code's and VASP's mean charges of an element differed by 0.01 e in the median, and by about 0.3 e at most, in perchlorates, where our DFT code's match a calculation with all the electrons."}, "notes": ["A Bader charge is not an oxidation state: in a salt it's usually smaller, and in an alloy it also counts how the atoms share the space.", "Our own script averages the atoms' charges, and gives any maximum of the density on a bond between two like atoms of a non-metal or metalloid to those atoms.", "Electrons between the atoms, as in an electride, count as an atom's unless the density has a maximum there."], "caution": "Some of these results are doubtful; see the notes after them.", "structure": {"cell": {"a": 3.329, "c": 23.905}, "sites": [["Mg", "3a", 0, 0, 0], ["Zr", "3a", 0, 0, 0.218], ["Zr", "3a", 0, 0, 0.4474], ["C", "3a", 0, 0, 0.8323]], "relaxed_in": "r²SCAN", "starting_structure": "a calculated one from the Alexandria database"}, "values": {"mean_charges_e": {"Mg": 0.46, "Zr": null, "C": -2.39}, "mean_basin_volumes_Å3": {"Mg": 18.5, "Zr": 19.3, "C": 16.0}, "electrons_outside_the_atoms_per_formula_unit": null}, "ground_state": {"method": "r²SCAN", "program": "our DFT code", "energy_above_hull_meV_per_atom": 33, "magnetic_order": "ferromagnetic", "kind_of_order_is_decided_in_this_method": false}, "notes_on_the_results": {"notes": ["The density has maxima away from the nuclei, whose 0.35 electrons per formula unit belong to no atom.", "Some are so faint that a small change of the density could remove them. Zr has +1.14 e with them and about +1.01 without, so its charge is not settled.", "The basins leave out 4% of the cell, where the density is under 0.001 electrons per bohr³ or belongs to no atom.", "The remaining notes are on the crystal's structure and ground state.", "The crystal's relaxation began in space group Cm with 4 atoms in the primitive cell, and ended within 0.03 Å of the higher symmetry of space group R3m.", "The crystal lies 33 meV per atom above another structure of this formula, one from Alexandria in space group R-3m.", "The magnetic order is undecided, since the lowest states are too close to rank with confidence. DFT often gives a metal weak moments that the real one lacks, so this one's may not be real."]}, "run_times": {"this_property": ["Our DFT code, r²SCAN single point with Bader charges (4 atoms, 2,800 k-points, spin-polarised): 1.9 min on 16 vCPUs (Intel Xeon)."]}}